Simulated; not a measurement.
{"formula": "CaZn2(O2)(PO4)2", "space_group": "C2/c", "property": "lattice thermal conductivity", "of": {"temperature_K": 600}, "method": {"name": "the phonons' Boltzmann equation with three-phonon, four-phonon and isotope scattering but none by spins, and wave-like tunnelling between branches, on forces from r²SCAN", "program": "The DFT code, phono3py 4.13 and FourPhonon 1.3, with our own scripts for the force constants", "known_error": "In our tests near 300 K, some in PBEsol, crystals that were too anharmonic for this method or had imaginary modes came out at 0.3 to 4 times the measured value."}, "notes": ["The crystal is taken as perfectly ordered, and any mixing of its elements on one kind of site, as in a solid solution, would usually lower the conductivity, and greatly if their masses differ widely.", "The forces are those of the antiferromagnetic state that was calculated, at 0 K. Heat that the spins carry is left out, and so is their scattering of phonons. That scattering would lower the lattice's part, above all where the spins are disordered. In our test at 300 K, MnF₂, MnO and MnTe, and NiO and Fe₂O₃ with a U, came out at 0.7 to 1.4 times their measured conductivities, but Cr₂O₃ at 3.4 times.", "An element's sites are numbered in the order in which the structure lists them.", "Wavevectors q are in the reciprocal axes of the conventional cell.", "The remaining notes are on the crystal's structure and ground state.", "Where the moments lie on non-metals, the gap in r²SCAN can be far narrower than a hybrid functional's.", "r²SCAN can choose the wrong magnetic order, or give one to a crystal that really has none."], "caution": "Some of these results are doubtful; see the notes after them.", "values": {"conductivity_W_per_m_K": null}, "structure": {"cell": {"a": 17.415, "b": 7.445, "c": 6.649, "beta": 109.12}, "sites": [["Ca", "4e", 0, 0.1209, 0.25], ["Zn", "8f", 0.2132, 0.4906, 0.4694], ["P", "8f", 0.1489, 0.1777, 0.6705], ["O", "8f", 0.0221, 0.4388, 0.0417], ["O", "8f", 0.0737, 0.0585, 0.6099], ["O", "8f", 0.1447, 0.2833, 0.4662], ["O", "8f", 0.1519, 0.2983, 0.857], ["O", "8f", 0.2275, 0.0576, 0.7322]], "relaxed_in": "r²SCAN", "starting_structure": "a calculated one from the Alexandria database"}, "ground_state": {"method": "r²SCAN", "program": "dft", "energy_above_hull_meV_per_atom": 36, "magnetic_order": "antiferromagnetic"}, "notes_on_the_results": {"notes": ["The conductivity isn't settled, since at 600 K the calculated widths of its phonons are on average 45.6% of their frequencies, counting none as over 100%, and we trust this perturbation theory only up to 8%. Without four-phonon scattering, whose calculated rates are unsure once they are so high, the mean width would be 8.8%. The fitted force constants give no imaginary phonon.", "The solution itself came to 0.68 W/(m K), as a mean over directions. That and the figures below may be far off, and count as no values. In our tests, crystals that were too anharmonic mostly came out at 0.4 to 0.9 times their measured conductivities, but CuI at 4 times. The force constants were fitted to the forces in 70 randomly displaced supercells, with Born charges found by perturbation theory with PBEsol, on the crystal as relaxed in that.", "By direction, the solution came to 0.59 W/(m K) along a, 0.77 along b and 0.62 along c, and its principal values are 0.55, 0.71 and 0.77. The lowest lies 30° from a.", "The heat capacity is 2.67 MJ/(m³ K). In displacements as large as classical thermal motion's, the cubic forces are 20% of the harmonic ones. The strongest bonds set that figure, which says little of a loosely held atom. Over all the modes, most of which carry little heat, the phonons' widths are on average 45.6% of their frequencies, and would be 8.8% without four-phonon scattering. Four-phonon collisions make 39% of the scattering of those that carry the heat.", "Half of the heat is carried by phonons below 354 cm⁻¹, and nine tenths below 1094, in a spectrum that reaches 1603 and whose widest gap runs from 1167 to 1600. Half is carried by free paths of over 0.19 nm, in modes that hold 6.4% of the heat capacity. Half is carried by phonons that are faster than 1.1 km/s, and half by those that live longer than 0.19 ps. These medians follow whichever modes still carry the heat, so more scattering can raise them.", "By frequency, 53% of the heat is carried below 400 cm⁻¹, and from there, in steps of 200 cm⁻¹, the shares are 12, 8, 3 and 23%. By branch, counted from the lowest at each wavevector, the first 6 carry 1, 0, 0, 0, 0 and 0%, and the other 84 together 99%.", "These are the 8 modes with the largest shares of the heat on this mesh of 210 wavevectors, each with its number of equivalent wavevectors, its frequency, speed and lifetime, and their joint share: branch 84 at q = (1/3, 0, −1/7), ×2, 1093 cm⁻¹, 6.1 km/s, 0.17 ps, 0.9%; branch 70 at q = (0, 1/5, 1/7), ×4, 644 cm⁻¹, 2.6 km/s, 0.24 ps, 0.7%; branch 87 at q = (1/3, 0, 0), ×2, 1137 cm⁻¹, 3.9 km/s, 0.29 ps, 0.6%; branch 70 at q = (1/3, 1/5, −1/7), ×4, 641 cm⁻¹, 2.4 km/s, 0.24 ps, 0.6%; branch 48 at q = (1/3, 0, 0), ×2, 322 cm⁻¹, 3.0 km/s, 0.24 ps, 0.5%; branch 81 at q = (0, 0, 1/7), ×2, 1056 cm⁻¹, 3.3 km/s, 0.27 ps, 0.5%; branch 84 at q = (1/3, 0, 0), ×2, 1107 cm⁻¹, 5.3 km/s, 0.11 ps, 0.4%; branch 84 at q = (2/3, 0, −2/7), ×2, 1094 cm⁻¹, 3.3 km/s, 0.24 ps, 0.4%. The modes nearest Γ also stand for the longer waves that the mesh misses, so their shares, and those of the lowest frequencies, depend on the mesh. The four-phonon rates are sampled at random, so the lifetime and share of a mode that is scattered mostly that way can be far off.", "It would be 35% higher without four-phonon scattering, the same with one isotope of each element, and the same by relaxation times, which treat every collision as resisting the flow. Tunnelling between modes gives 94% of it, or 0.63 W/(m K), which is left out of the shares of the heat above. In grains of 100 nm, whose walls scatter every phonon, it is 0.68 W/(m K), or 100% as much. That includes 0.63 W/(m K) of tunnelling, which was calculated again with the walls' scattering added to the modes' widths. Of the heat in those grains, tunnelling aside, half is carried below 354 cm⁻¹ and nine tenths below 1094, and the lowest three branches carry 1%. With tunnelling, the conductivity within such a grain is 0.59 W/(m K) along a, 0.77 along b and 0.62 along c. Tunnelling isn't calculated again for the mean values without four-phonon scattering and with one isotope of each element, but is held at 0.63 W/(m K).", "By the fitted force constants, the lowest optical mode at Γ is 49 cm⁻¹, with 96% of its kinetic energy on O (94% on O1); and the lowest mode of the waves that double the cell, at the zone-boundary point q = (1, 0, 0), is 29 cm⁻¹, moving the atoms mostly along b, with 37% of its kinetic energy on Zn, 37% on O (12% on O2 and 10% on O4) and 18% on P. Under 40 cm⁻¹ the fit can be off by tens of cm⁻¹, and can hide a weak instability. A mode can be low because its atoms are heavy, so these shares needn't show which atom is held most loosely.", "At 600 K its phonons are strongly damped. Heat then also shifts their frequencies, which is left out, and can change the value by a third or more. The widths and the four-phonon share may be too high, and the conductivity too low, since the crystal has stiff bonds, with phonons up to 1603 cm⁻¹, and where such bonds swing, as in a molecular ion, this method can overstate four-phonon scattering.", "A separate calculation of its harmonic spectrum, by frozen waves, found no imaginary mode at its own wavevectors."]}, "run_times": {"this_property": ["Drawing of randomly displaced supercells: 4 s on 4 vCPUs (AMD EPYC).", "r²SCAN single point, 74 runs (spin-polarised): from 14 s (90 atoms, 6 k-points) to 3.2 min (150 atoms, 2×2×2 k-mesh) on 16 vCPUs, summing to 58 min.", "PBEsol single point, 2 runs (30 atoms, spin-polarised): 12 s (24 k-points) and 50 s (84 k-points) on 16 vCPUs (Intel Xeon).", "PBEsol relaxation (30 atoms, 24 k-points, spin-polarised, 7 steps): 11 s on 16 vCPUs (AMD EPYC).", "PBEsol single point with band energies, 3 runs (30 atoms, 84 k-points, spin-polarised): from 20 s (bands at 45 k-points) to 67 s (bands at 99 k-points) on 16 vCPUs, summing to 2.0 min.", "PBEsol DFPT permittivity and Born charges with their ground state (30 atoms, 60 k-points, further k-points of its own for the field's response, spin-polarised): 59 s on 16 vCPUs (AMD EPYC).", "phono3py and FourPhonon, phonon Boltzmann transport with three-phonon scattering and randomly sampled four-phonon processes, after a fit of force constants to given forces (30 atoms, 210 three-phonon q-points): 8.7 min on 16 vCPUs (AMD EPYC).", "Together these used 19 vCPU-hours."]}}